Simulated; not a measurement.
{"formula": "GeSe2", "space_group": "I-42d", "property": "a dopant's or impurity's charge states, levels and formation energy", "of": {"defect": "Ce on Ge's site"}, "series": ["Guests on Ge's site in GeSe2 (I-42d)", "Ce on Ge's site in different crystals"], "results": {"r²SCAN+rVV10": {"method": {"name": "r²SCAN+rVV10 supercell at one k-point, searched from several starting structures in PBEsol, corrected for its size, and set against HSE06's band edges", "program": "VASP 6.6.1 for the supercells and the alignment of the band edges, and our DFT code for the host's permittivities, gap in HSE06 and competing phases, with our own scripts for the search, the relaxations and the size correction", "known_error": "Levels of a 4f shell weren't checked against measurement. In r²SCAN, Eu's lay 1.1 and 2.9 eV nearer the valence band, in two crystals, than an empirical model of spectra puts them. Formation energies were checked only for 8 interstitial 3d metals in Si, and were 0.43 eV (16%) from measured ones on average, and mostly too low.", "formation_energies": "They are VASP's, and aren't shifted to our DFT code's, since no repeat in that code gave one. Only one of the host's elements is set by our DFT code's formation energy of the host. VASP's PAW files here are lighter, and on 247 binary compounds such files' formation energies differed from our DFT code's by 2% on average, but by up to 0.6 eV an ion in oxides."}, "values": {"stable_charges": null, "transition_levels": null, "formation_energy_with_fermi_level_at_valence_band_top_eV": null, "formation_energy_with_fermi_level_in_mid_gap_eV": null}}, "HSE06": {"method": {"name": "HSE06 supercell at one k-point, with the atoms relaxed from where r²SCAN+rVV10 left them after a search in PBEsol, and also from where the other hybrid did, and corrected for its size", "program": "Our DFT code, after the semilocal runs in VASP 6.6.1, with our own scripts for the search, the relaxations and the size correction", "known_error": "Levels of a 4f shell weren't checked against measurement. In r²SCAN, Eu's lay 1.1 and 2.9 eV nearer the valence band, in two crystals, than an empirical model of spectra puts them."}, "values": {"stable_charges": null, "transition_levels": null}}, "DD-RSH-CAM": {"method": {"name": "DD-RSH-CAM supercell at one k-point, with the atoms relaxed from where r²SCAN+rVV10 left them after a search in PBEsol, and also from where the other hybrid did, and corrected for its size", "program": "Our DFT code, after the semilocal runs in VASP 6.6.1, with our own scripts for the search, the relaxations and the size correction", "known_error": "Levels of a 4f shell weren't checked against measurement. In r²SCAN, Eu's lay 1.1 and 2.9 eV nearer the valence band, in two crystals, than an empirical model of spectra puts them."}, "values": {"stable_charges": null, "transition_levels": null}}}, "explaining_quantities": {"about": "These are for the first supercell, and the charges that came out stable, except those whose energy is only an estimate. Each functional relaxes from the last one's structure, and stops once it's predicted to gain under 8 meV more (16 in r²SCAN, after its first step), so distances may be a few hundredths of an Å off its own minimum, or still the last one's. One k-point can split bonds that should be equal, by as much as 6% for a soft centre in a narrow gap, and so a splitting of that size doesn't show a real distortion. A guest's move off its site may be false too. Orbitals are Kohn–Sham ones at the supercell's one k-point, which misses the band edges, and count from that functional's own valence-band top with no correction for the cell's charge, so they aren't transition levels. The nearest atoms needn't all be bonded.", "host_band_edges_on_r²SCAN+rVV10's_structure_with_the_mean_potentials_aligned": {"r²SCAN+rVV10": {"valence_band_top_eV": 0.0, "conduction_band_bottom_eV": 1.8}, "HSE06": {"valence_band_top_eV": -0.28, "conduction_band_bottom_eV": 2.09}}, "r²SCAN+rVV10": {"moments_and_shares": "within VASP's atomic spheres", "nearest_atoms_of_the_replaced_atom_Å": {"Se": [2.37, 2.37, 2.37, 2.37]}, "by_charge": {"+2": {"is_settled": false, "nearest_atoms_Å": {"Se": [2.72, 2.73, 2.84, 2.87, 3.11, 3.13]}, "guest_off_its_site_Å": 2.02, "largest_move_of_a_host_atom_Å": 0.92, "the_cell's_moment_μB": 0, "highest_filled_orbital": {"eV": -0.06, "percent_on_the_guest": 8}, "lowest_empty_orbital": {"eV": 0.42, "percent_on_the_guest": 95}}, "0": {"is_settled": false, "nearest_atoms_Å": {"Se": [2.73, 2.73, 2.74, 2.87, 3.23], "Ge": [3.36]}, "guest_off_its_site_Å": 1.03, "largest_move_of_a_host_atom_Å": 0.57, "the_cell's_moment_μB": 0, "highest_filled_orbital": {"eV": -0.01, "percent_on_the_guest": 10}, "lowest_empty_orbital": {"eV": 0.85, "percent_on_the_guest": 98}}, "-1": {"is_settled": false, "nearest_atoms_Å": {"Se": [2.78, 2.82, 2.82, 2.97, 3.21], "Ge": [3.32]}, "guest_off_its_site_Å": 1.15, "largest_move_of_a_host_atom_Å": 0.63, "the_cell's_moment_μB": 1, "moment_on_the_guest_μB": 0.96, "highest_filled_orbital": {"percent_on_the_guest": 95}, "lowest_empty_orbital": {"eV": 2.02, "percent_on_the_guest": 36}}, "-3": {"is_settled": false, "nearest_atoms_Å": {"Se": [2.83, 2.87, 2.87, 2.88, 2.98], "Ge": [3.44]}, "guest_off_its_site_Å": 0.32, "largest_move_of_a_host_atom_Å": 1.06, "the_cell's_moment_μB": 1, "moment_on_the_guest_μB": 0.99, "highest_filled_orbital": {"eV": 1.42, "percent_on_the_guest": 98}, "lowest_empty_orbital": {"eV": 1.99, "percent_on_the_guest": 6}}}}, "HSE06": {"moments_and_shares": "Hirshfeld's and Voronoi's, in our DFT code", "nearest_atoms_of_the_replaced_atom_Å": {"Se": [2.36, 2.36, 2.36, 2.36]}, "by_charge": {"+1": {"is_settled": false, "nearest_atoms_Å": {"Se": [2.74, 2.98, 3.0, 3.01, 3.08, 3.41]}, "guest_off_its_site_Å": 2.46, "largest_move_of_a_host_atom_Å": 0.92, "the_cell's_moment_μB": 1, "moment_on_the_guest_μB": 1.01, "highest_filled_orbital": {"eV": 0.02, "percent_on_the_guest": 3}, "lowest_empty_orbital": {"eV": 2.4, "percent_on_the_guest": 9}}, "-1": {"is_settled": false, "nearest_atoms_Å": {"Se": [2.79, 2.81, 2.82, 2.95, 3.29], "Ge": [3.39]}, "guest_off_its_site_Å": 1.05, "largest_move_of_a_host_atom_Å": 0.68, "the_cell's_moment_μB": 1, "moment_on_the_guest_μB": 1.02, "highest_filled_orbital": {"eV": 0.18, "percent_on_the_guest": 3}, "lowest_empty_orbital": {"eV": 2.73, "percent_on_the_guest": 3}}, "-3": {"is_settled": false, "nearest_atoms_Å": {"Se": [2.83, 2.86, 2.87, 2.87, 2.95], "Ge": [3.4]}, "guest_off_its_site_Å": 0.29, "largest_move_of_a_host_atom_Å": 1.09, "the_cell's_moment_μB": 1, "moment_on_the_guest_μB": 1.02, "highest_filled_orbital": {"eV": 0.8, "percent_on_the_guest": 2}, "lowest_empty_orbital": {"eV": 2.64, "percent_on_the_guest": 1}}}}, "DD-RSH-CAM": {"moments_and_shares": "Hirshfeld's and Voronoi's, in our DFT code", "nearest_atoms_of_the_replaced_atom_Å": {"Se": [2.36, 2.36, 2.36, 2.36]}, "by_charge": {"+1": {"is_settled": false, "nearest_atoms_Å": {"Se": [2.76, 2.98, 3.0, 3.0, 3.08, 3.39]}, "guest_off_its_site_Å": 2.48, "largest_move_of_a_host_atom_Å": 0.91, "the_cell's_moment_μB": 1, "moment_on_the_guest_μB": 1.01, "highest_filled_orbital": {"eV": 0.05, "percent_on_the_guest": 2}, "lowest_empty_orbital": {"eV": 2.79, "percent_on_the_guest": 9}}, "-1": {"is_settled": false, "nearest_atoms_Å": {"Se": [2.8, 2.81, 2.82, 2.96, 3.29], "Ge": [3.41]}, "guest_off_its_site_Å": 1.06, "largest_move_of_a_host_atom_Å": 0.7, "the_cell's_moment_μB": 1, "moment_on_the_guest_μB": 1.02, "highest_filled_orbital": {"eV": 0.21, "percent_on_the_guest": 2}, "lowest_empty_orbital": {"eV": 3.16, "percent_on_the_guest": 3}}, "-3": {"is_settled": false, "nearest_atoms_Å": {"Se": [2.85, 2.85, 2.87, 2.88, 2.96], "Ge": [3.42]}, "guest_off_its_site_Å": 0.26, "the_cell's_moment_μB": 1, "moment_on_the_guest_μB": 1.02, "highest_filled_orbital": {"eV": 0.89, "percent_on_the_guest": 2}, "lowest_empty_orbital": {"eV": 3.07, "percent_on_the_guest": 1}}}}}, "structure": {"host": {"relaxed_in": "r²SCAN+rVV10", "relaxed_by": "our DFT code", "cell": {"a": 5.793, "c": 9.642}, "sites": [["Ge", "4a", 0, 0, 0], ["Se", "8d", 0.2477, 0.25, 0.125]], "starting_structure": "a calculated one from the Materials Project"}, "defect_in_r²SCAN+rVV10": {"supercell_vectors_Å": [[-11.586, 0.0, 0.0], [0.0, -11.586, 0.0], [-5.793, -5.793, 9.642]], "the_16_nearest_atoms_from_the_guest_by_charge_Å": {"+2, not settled": [["Se", -2.09, 1.56, 0.78], ["Se", 2.0, -1.7, 0.72], ["Se", 1.9, 1.23, -1.72], ["Se", -1.85, -1.46, -1.63], ["Se", 0.85, 0.73, 2.9], ["Se", -0.91, -0.91, 2.86], ["Ge", -3.38, 0.04, -0.44], ["Ge", 3.39, -0.24, -0.46], ["Se", -1.42, 1.36, -3.81], ["Se", 1.44, -1.57, -3.85], ["Se", 1.46, 4.24, 0.83], ["Se", 4.46, 1.35, 0.91], ["Se", -1.47, -4.46, 0.8], ["Se", -4.43, -1.56, 0.94], ["Se", -1.64, 4.23, -1.57], ["Ge", -0.16, 2.57, 4.23]], "0, not settled": [["Se", 1.15, 2.44, 0.47], ["Se", 1.05, -1.33, -2.15], ["Se", -2.33, -1.28, 0.65], ["Se", -1.76, 1.65, -1.55], ["Se", 0.63, -1.11, 2.97], ["Ge", -0.89, -2.64, 1.87], ["Se", 0.72, -3.75, 0.51], ["Se", -1.85, 1.99, 2.76], ["Ge", 2.37, 0.29, -3.16], ["Se", 3.8, -0.98, 0.53], ["Ge", -0.42, 3.59, 1.72], ["Ge", -3.28, 0.52, -2.91], ["Se", 3.72, 1.81, -1.91], ["Se", 0.83, 1.82, -4.15], ["Se", -1.96, -0.95, -4.24], ["Se", -2.05, -3.84, -2.02]], "-1, not settled": [["Se", 0.94, -1.32, -2.26], ["Se", 0.99, 2.61, 0.41], ["Se", -2.48, -1.18, 0.66], ["Se", -1.83, 1.75, -1.56], ["Se", 0.51, -1.03, 3.0], ["Ge", -1.07, -2.52, 1.88], ["Se", 0.59, -3.61, 0.53], ["Se", 3.65, -0.88, 0.53], ["Ge", 2.21, 0.35, -3.16], ["Se", -2.01, 2.1, 2.73], ["Ge", -0.56, 3.7, 1.7], ["Se", 3.55, 1.88, -1.88], ["Ge", -3.37, 0.65, -2.86], ["Se", 0.69, 1.95, -4.09], ["Se", -2.08, -0.87, -4.19], ["Se", -2.21, -3.72, -1.99]], "-3, not settled": [["Se", -1.95, -1.99, 0.51], ["Se", 1.91, 1.96, 0.87], ["Se", -1.72, 1.74, -1.52], ["Se", 1.79, -1.68, -1.5], ["Se", 0.84, -0.96, 2.69], ["Ge", -0.36, -2.8, 1.97], ["Ge", 0.33, 3.0, 2.16], ["Se", -1.2, 1.46, 3.25], ["Ge", 3.03, -0.17, -2.67], ["Ge", -2.97, 0.27, -2.76], ["Se", -1.42, -1.34, -3.7], ["Se", 1.54, 1.37, -3.69], ["Se", 1.35, -4.28, 1.03], ["Se", -1.27, 4.34, 0.97], ["Se", -4.32, 1.36, 1.02], ["Se", 4.41, 1.35, -1.44]]}}}, "notes": {"on all the methods": ["Charges from +2 to −4 were calculated, in a supercell of 48 atoms whose images lie 11.6 Å apart. There, at one mean-value k-point, away from Γ, VASP relaxed 30 defect structures with PBEsol, and then, with r²SCAN+rVV10, the best at each charge that the defect held. A relaxation stops, often at its first step in the second functional, once it is predicted to gain under 4 meV more in the first or 8 meV in the second (16 after its first step), and that gain is counted. One that runs out of steps may have up to 50 meV left. The size correction (after Kumagai and Oba) uses a static permittivity of 9.4 to 10.5 by axis.", "An electron that might trap itself beside it wasn't sought.", "Only the nearest neighbours are listed, so longer bonds may be left out.", "Every value leaves out spin–orbit coupling, which in r²SCAN+rVV10 narrows the host's gap by 0.06 eV (4%).", "The host was relaxed with its symmetry kept. On a coarser k-mesh that both codes took, VASP's gap with the supercell's PAW files differs from our DFT code's in HSE06 by +0.000 eV (+0.0%), and in DD-RSH-CAM by −0.019 eV (−0.7%).", "DD-RSH-CAM's share of exact exchange comes from the electronic permittivity in r²SCAN, and wasn't made self-consistent. Fitted to the screening in the random-phase approximation on r²SCAN's bands, its inverse range is 1.19 Å⁻¹.", "The search can miss a lower structure. In the quickest 59 settled defects of a random sample, twelve further random starting structures at each charge that they held lowered the least energy at some Fermi level by over 0.1 eV in 8, in r²SCAN's first supercell, and by up to 1.3 eV (26% of that gap). This record's search had no such random structures.", "To scale any error here, 0.1 eV is 4.2% of this crystal's gap in HSE06. The tests and other runs of ours that the methods' notes cite mostly used earlier builds of the programs."], "on r²SCAN+rVV10": ["The band edges are HSE06's, by our DFT code, 2.4 eV apart, with the top placed by VASP. Aligned by the mean electrostatic potential, HSE06's valence-band top lies 0.28 eV below r²SCAN+rVV10's, and its conduction-band bottom 0.29 eV above r²SCAN+rVV10's, whose gap is 1.80 eV with the supercell's settings. Unless it is said below, a deep level stays put while those edges move, so its depth changes by that edge's shift.", "The defect's levels aren't settled, since at a charge of −4 a rearrangement reached the far half of the cell. Started from the same rearrangement, the perfect supercell gains nothing that matters in PBEsol, so the rearrangement is the defect's own, and reaches too far for this cell.", "The study goes on without counting those runs of the defect, so none of the numbers below is settled. That leaves no calculated state at a charge of −4, though one there may be stable. It may lie far lower, so any formation energy below may be far too high, and any charge beyond those that were calculated is a guess. As the Fermi level rises through the gap, the defect's charge goes from +2 to 0, then −1, then −3. (+2/0) lies 0.30 eV above the valence-band top and 2.07 eV below the conduction-band bottom. It takes more than one electron at once (negative U), and there the charge +1 lies 0.10 eV higher with its hole self-trapped (and its self-interaction taken out). (0/−1) lies 1.18 eV above the valence-band top and 1.19 eV below the conduction-band bottom. (−1/−3) lies 2.03 eV above the valence-band top and 0.35 eV below the conduction-band bottom. It takes more than one electron at once, but there the charge −2 lies 0.09 eV higher, so near that a negative U isn't shown.", "At a charge of 0, it has 5 Se at 2.73 to 3.23 Å, where Ge had 4 Se at 2.37 Å, and lies 1.0 Å off the site. At a charge of −1, with one unpaired electron and 95% of the atoms' spin on one Ce, it has 5 Se at 2.78 to 3.21 Å and 1 Ge at 3.32 Å, where Ge had 4 Se at 2.37 Å, and lies 1.1 Å off the site. At a charge of +2, it has 6 Se at 2.72 to 3.13 Å, where Ge had 4 Se at 2.37 Å, and lies 2.0 Å off the site, and 2 Se atoms have moved 0.9 Å towards the defect's site, and two Se have formed a bond of 2.40 Å. At a charge of −3, with one unpaired electron and 95% of the atoms' spin on one Ce, it has 5 Se at 2.83 to 2.98 Å and 1 Ge at 3.44 Å, where Ge had 4 Se at 2.37 Å, and lies 0.3 Å off the site, and 2 Se atoms have moved 0.9 to 1.1 Å off their sites.", "Formation energy, not settled: −2.42 eV with the Fermi level in mid-gap (−3.02 eV at the valence-band top and −4.30 eV at the conduction-band bottom), with chemical potentials of zero.", "At a charge of 0 the defect can capture an electron from the conduction-band bottom, which frees 1.19 eV. Its luminescence isn't settled, since its levels aren't, so these numbers are only for information. The atoms then move, by 3.5 amu^½ Å in mass-weighted distance, and give 0.20 eV to phonons, so the emission peaks at 0.99 eV. Of that relaxation, 0.07 eV is the correction for the cell's size, mostly for the ions' polarisation beyond it. The motion and its forces are only those within the cell. By the forces that set off that motion, the phonons' mean energy is 26 meV, and so the Huang–Rhys factor is 8.0. That makes the band 0.17 eV wide at half its height in the cold, and 0.25 eV at 300 K. The two states' parabolas cross 1.2 eV up, which is the classical barrier to capture without light. Any error in HSE06's gap passes into these energies.", "At a charge of 0 and −4 at least one starting structure didn't settle, or moved atoms too far out for this cell, and is left out. Where Ce has a partly filled d or f shell, its levels are less sure, since r²SCAN misplaces such a shell. Spin–orbit coupling is left out, though it is strong in the f shell of Ce. No sure result came of the search for a distortion that traps a hole at a charge of 0, so a lower state at a charge of +1 may have been missed.", "These further numbers aren't settled. A state at a charge of −4 isn't counted, since a rearrangement reached the far half of the cell. If it is counted, then by r²SCAN+rVV10's own states, at +2, +1, 0, −1, −2, −3 and −4, without the trapped one, the uncounted state at a charge of −4 misses being stable by 0.36 eV.", "The formation energies count from the elements at 0 K, and not from a real growth, since a compound that limits that is held out so that predictions can be checked on it. So they don't tell how readily the defect forms, and may be below zero.", "At a charge of +2 it has moved so far that it is really an interstitial beside a vacancy.", "This Ce has no valence electron left to give once the defect's charge is 0, so at +2 the further holes are on the host's atoms."], "on HSE06": ["The defect's levels aren't settled, since at a charge of −4 a rearrangement reached the far half of the cell. Started from the same rearrangement, the perfect supercell gains nothing that matters in PBEsol, so the rearrangement is the defect's own, and reaches too far for this cell. The study goes on without counting those runs of the defect, so none of the numbers below is settled. That leaves no calculated state at a charge of −4, though one there may be stable. It may lie far lower, so any formation energy below may be far too high, and any charge beyond those that were calculated is a guess.", "Our DFT code then relaxed the perfect cell and eleven of the defect's structures in HSE06, on the same lattice but without dispersion forces. The perfect cell's atoms moved by up to 0.02 Å, which gained 0.05 eV, and the defect's structures were given the same moves beforehand. The valence-band top and the gap of 2.44 eV are HSE06's by our DFT code for the crystal's own cell, whose atoms were relaxed likewise, but on a k-mesh and with its symmetry kept. That widened the gap by 0.07 eV.", "At each structure's end our DFT code searched for a lower electronic state, with the net spin free. The atoms were held in that search, so it can miss a state that is lower only once they have moved. At a charge of −2 the state that counts is that search's, with opposed moments and no net spin, and lies 0.74 eV below the state with no net spin from which the search began, which is part of its gain on relaxing.", "At a charge of +2 the defect was also relaxed from the structure and spin that it has in DD-RSH-CAM, which gave the state that counts, whose gain on relaxing is from there. At a charge of +1 the defect was also relaxed from the structure and spin that it has in DD-RSH-CAM, which gave the state that counts, whose gain on relaxing is from there. At a charge of −2 the defect was also relaxed from the structure and spin that it has in DD-RSH-CAM, which gave no clearly lower state that it holds tightly.", "As the Fermi level rises through the gap, the defect's charge goes from +1 to −1, then −3. (+1/−1) lies 1.03 eV above the valence-band top and 1.42 eV below the conduction-band bottom. It takes more than one electron at once (negative U), and there the charge 0 lies 0.51 eV higher. (−1/−3) lies 2.15 eV above the valence-band top and 0.30 eV below the conduction-band bottom. It takes more than one electron at once (negative U), and there the charge −2 lies 0.19 eV higher.", "Counting from the valence-band top, the study from r²SCAN+rVV10's energies, in HSE06's gap of 2.38 eV on r²SCAN's structure, has (+2/0) at 0.30 eV; (0/−1) at 1.18 eV; (−1/−3) at 2.03 eV.", "At a charge of +1, with one unpaired electron and 98% of the atoms' spin on one Ce, it has 5 Se at 2.74 to 3.08 Å, where Ge had 4 Se at 2.36 Å (of which 1 Se is now 4.00 Å away), and lies 2.5 Å off the site, and 4 Se atoms have moved 0.7 to 0.9 Å off their sites, and two Se have formed a bond of 2.37 Å. At a charge of −1, with one unpaired electron and 98% of the atoms' spin on one Ce, it has 5 Se at 2.79 to 3.29 Å and 1 Ge at 3.39 Å, where Ge had 4 Se at 2.36 Å, and lies 1.1 Å off the site. At a charge of −3, with one unpaired electron and 98% of the atoms' spin on one Ce, it has 5 Se at 2.83 to 2.95 Å and 1 Ge at 3.40 Å, where Ge had 4 Se at 2.36 Å, and lies 0.3 Å off the site, and 2 Se atoms have moved 0.9 to 1.1 Å off their sites.", "The defect's own relaxation in HSE06 gained 0.02 eV at +2, 0.01 eV at +1, 0.04 eV at 0, 0.06 eV at −1, 0.81 eV at −2 and 0.03 eV at −3.", "At a charge of −3 the defect can capture a hole from the valence-band top, which frees 1.95 eV. Its luminescence isn't settled, since its levels aren't, so these numbers are only for information. The atoms then move, by 6.9 amu^½ Å in mass-weighted distance, and give 0.49 eV to phonons, so the emission peaks at 1.46 eV. By the forces that set off that motion, the phonons' mean energy is 17 meV, and so the Huang–Rhys factor is 29. That makes the band 0.22 eV wide at half its height in the cold, and 0.38 eV at 300 K. The two states' parabolas cross 1.1 eV up, which is the classical barrier to capture without light. Any error in HSE06's gap passes into these energies. This capture is at the level (−2/−3), 1.95 eV above the valence-band top and 0.49 eV below the conduction-band bottom. That isn't among the levels above, since the state at a charge of −2 misses being stable by 0.19 eV where it comes nearest. In that state, it has 5 Se at 2.82 to 3.14 Å, where Ge had 4 Se at 2.36 Å, and lies 0.4 Å off the site, and 3 Se atoms have moved 0.7 to 0.8 Å off their sites.", "At a charge of 0 and −4 at least one starting structure didn't settle, or moved atoms too far out for this cell, and is left out. Where Ce has a partly filled d or f shell, its levels are less sure, since its starting structures and spins come from semilocal functionals, and a hybrid too can misplace such a shell. Spin–orbit coupling is left out, though it is strong in the f shell of Ce. That near the conduction-band bottom, and at so high a charge, (−1/−3) may not lie in the gap at all, given the error of the correction for the cell's size. No sure result came of the search for a distortion that traps a hole at a charge of 0, so a lower state at a charge of +1 may have been missed.", "These further numbers aren't settled. A state at a charge of −4 isn't counted, since a rearrangement reached the far half of the cell before the hybrid's own relaxation. If it is counted, then by HSE06's own states, at +2, +1, 0, −1, −2, −3 and −4, the uncounted state at a charge of −4 misses being stable by 0.31 eV.", "At a charge of +1 it has moved so far that it is really an interstitial beside a vacancy."], "on DD-RSH-CAM": ["The defect's levels aren't settled, since at a charge of −4 a rearrangement reached the far half of the cell. Started from the same rearrangement, the perfect supercell gains nothing that matters in PBEsol, so the rearrangement is the defect's own, and reaches too far for this cell. The study goes on without counting those runs of the defect, so none of the numbers below is settled. That leaves no calculated state at a charge of −4, though one there may be stable. It may lie far lower, so any formation energy below may be far too high, and any charge beyond those that were calculated is a guess.", "Our DFT code then relaxed the perfect cell and eleven of the defect's structures in DD-RSH-CAM, on the same lattice but without dispersion forces. The perfect cell's atoms moved by up to 0.02 Å, which gained 0.07 eV, and the defect's structures were given the same moves beforehand. The valence-band top and the gap of 2.85 eV are DD-RSH-CAM's by our DFT code for the crystal's own cell, whose atoms were relaxed likewise, but on a k-mesh and with its symmetry kept. That widened the gap by 0.09 eV. DD-RSH-CAM's share of exact exchange falls from 100% at short range to 14% at long range, which is the inverse of the crystal's electronic permittivity, and is half way between at 0.4 Å.", "At each structure's end our DFT code searched for a lower electronic state, with the net spin free. The atoms were held in that search, so it can miss a state that is lower only once they have moved. At a charge of +2 the state that counts is that search's, with opposed moments and no net spin, and lies 0.82 eV below the state with no net spin from which the search began, which is part of its gain on relaxing. At a charge of −2 the state that counts is that search's, with two unpaired electrons, and lies 1.07 eV below the state with no net spin from which the search began, which is part of its gain on relaxing.", "At a charge of +2 the defect was also relaxed from the structure and spin that it has in HSE06, which gave no clearly lower state that it holds tightly. At a charge of +1 the defect was also relaxed from the structure and spin that it has in HSE06, which gave no clearly lower state that it holds tightly. At a charge of −2 the defect was also relaxed from the structure and spin that it has in HSE06, which gave no clearly lower state that it holds tightly.", "As the Fermi level rises through the gap, the defect's charge goes from +1 to −1, then −3. (+1/−1) lies 1.24 eV above the valence-band top and 1.61 eV below the conduction-band bottom. It takes more than one electron at once (negative U), and there the charge 0 lies 0.78 eV higher. (−1/−3) lies 2.40 eV above the valence-band top and 0.45 eV below the conduction-band bottom. It takes more than one electron at once (negative U), and there the charge −2 lies 0.19 eV higher.", "Counting from the valence-band top, the study from r²SCAN+rVV10's energies, in HSE06's gap of 2.4 eV, has (+2/0) at 0.30 eV; (0/−1) at 1.18 eV; (−1/−3) at 2.03 eV. That puts (+2/0) 2.07 eV, (0/−1) 1.19 eV and (−1/−3) 0.35 eV below HSE06's conduction-band bottom.", "At a charge of +1, with one unpaired electron and 99% of the atoms' spin on one Ce, it has 5 Se at 2.76 to 3.08 Å, where Ge had 4 Se at 2.36 Å (of which 1 Se is now 4.02 Å away), and lies 2.5 Å off the site, and 4 Se atoms have moved 0.7 to 0.9 Å off their sites, and two Se have formed a bond of 2.37 Å. At a charge of −1, with one unpaired electron and 98% of the atoms' spin on one Ce, it has 5 Se at 2.80 to 3.29 Å and 1 Ge at 3.41 Å, where Ge had 4 Se at 2.36 Å, and lies 1.1 Å off the site, and 2 Se atoms have moved 0.6 to 0.7 Å away from the defect's site. At a charge of −3, with one unpaired electron and 98% of the atoms' spin on one Ce, it has 5 Se at 2.85 to 2.96 Å and 1 Ge at 3.42 Å, where Ge had 4 Se at 2.36 Å, and lies 0.3 Å off the site, and 2 Se atoms have moved 0.9 to 1.1 Å off their sites.", "The defect's own relaxation in DD-RSH-CAM gained 0.91 eV at +2, 1.61 eV at +1, 0.08 eV at 0, 0.06 eV at −1, 1.23 eV at −2 and 0.03 eV at −3.", "At a charge of −3 the defect can capture a hole from the valence-band top, which frees 2.21 eV. Its luminescence isn't settled, since its levels aren't, so these numbers are only for information. The atoms then move, by 7.2 amu^½ Å in mass-weighted distance, and give 0.51 eV to phonons, so the emission peaks at 1.70 eV. By the forces that set off that motion, the phonons' mean energy is 17 meV, and so the Huang–Rhys factor is 29. That makes the band 0.22 eV wide at half its height in the cold, and 0.39 eV at 300 K. The two states' parabolas cross 1.4 eV up, which is the classical barrier to capture without light. Any error in DD-RSH-CAM's gap passes into these energies. This capture is at the level (−2/−3), 2.21 eV above the valence-band top and 0.64 eV below the conduction-band bottom. That isn't among the levels above, since the state at a charge of −2 misses being stable by 0.19 eV where it comes nearest. In that state, with two unpaired electrons and 53% of the atoms' spin on one Ce, it has 5 Se at 2.83 to 3.14 Å, where Ge had 4 Se at 2.36 Å, and lies 0.4 Å off the site, and 3 Se atoms have moved 0.7 to 0.8 Å off their sites.", "At a charge of 0 and −4 at least one starting structure didn't settle, or moved atoms too far out for this cell, and is left out. Where Ce has a partly filled d or f shell, its levels are less sure, since its starting structures and spins come from semilocal functionals, and a hybrid too can misplace such a shell. Spin–orbit coupling is left out, though it is strong in the f shell of Ce. No sure result came of the search for a distortion that traps a hole at a charge of 0, so a lower state at a charge of +1 may have been missed.", "These further numbers aren't settled. A state at a charge of −4 isn't counted, since a rearrangement reached the far half of the cell before the hybrid's own relaxation. If it is counted, then by DD-RSH-CAM's own states, at +2, +1, 0, −1, −2, −3 and −4, the uncounted state at a charge of −4 misses being stable by 0.15 eV.", "At a charge of +1 it has moved so far that it is really an interstitial beside a vacancy."]}, "run_times": ["HSE06 single point, with a search for lower states, in our DFT code, 2 runs (48 atoms): 146 to 693 s each on 8 vCPUs (AMD EPYC).", "HSE06 relaxation, with a search for lower states, in our DFT code, 14 runs (48 atoms): 101 to 5,977 s each on 8 vCPUs (AMD EPYC, Intel Xeon).", "HSE06 band edges of the host in our DFT code (6 atoms): 10 s on 16 vCPUs (AMD EPYC).", "HSE06 relaxation of the host's own cell in our DFT code (6 atoms): 11 s on 8 vCPUs (AMD EPYC).", "HSE06 band edges of the host in our DFT code (6 atoms): 81 s on 8 vCPUs (Intel Xeon).", "DD-RSH-CAM single point, with a search for lower states, in our DFT code, 2 runs (48 atoms): 196 to 2,858 s each on 8 vCPUs (AMD EPYC, Intel Xeon).", "DD-RSH-CAM relaxation, with a search for lower states, in our DFT code, 13 runs (48 atoms): 168 to 11,736 s each on 8 vCPUs (AMD EPYC, Intel Xeon).", "DD-RSH-CAM band edges of the host in our DFT code (6 atoms): 13 s on 16 vCPUs (AMD EPYC).", "DD-RSH-CAM relaxation of the host's own cell in our DFT code (6 atoms): 17 s on 8 vCPUs (AMD EPYC).", "DD-RSH-CAM band edges of the host in our DFT code (6 atoms): 32 s on 8 vCPUs (Intel Xeon)."]}